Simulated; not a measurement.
{"material": "amorphous SiO₂/largely crystalline HfO₂ with an oxide layer of 75% Na and 25% Dy", "family": "dipole layers between amorphous silica and largely crystalline hafnia", "design": {"dopant": "Na", "codopant": "Dy", "share": 25}, "added_cations_1e14_per_cm2": {"Dy": 1.81, "Na": 5.44}, "method": "Learned potentials made this structure. NEP89 quenched the two films, and PET-MAD relaxed them, and then, with every mass set to 25 u, melted the middle of the stack at 5000 K, held it at 3200 K for 4.5 ps, cooled it to 1400 K in 9 ps and then to 100 K, and relaxed it. r²SCAN in our DFT code at 500 eV (PAW, Γ point, dipole correction) then relaxed it for up to 12 steps, towards 0.12 eV/Å. Atoms tagged 0 stayed where the potentials put them, and those tagged 2 moved as one body. The undoped stacks' and crystalline oxides' values were calculated beforehand in our DFT code, with the same PAW files. A threshold shift is the vacuum step of a blank, which is the same stack with a layer of HfO₂, less this stack's. The learned potential is poor for open 4f shells, so it melted Y in place of Dy, and only the DFT relaxation tells the two apart. There Dy is trivalent, with its 4f electrons held in the core, so their levels are left out of the gap.", "check_against_measurements": "This method missed its check: for six elements, differences between mean shifts were 0.32 V off, where 0.25 was allowed and predicting no change gives 0.44. That supports a large change's direction, and not its size. The other quantities are unchecked. Measured with Dy alone, in other stacks: about −0.25 V from a 1 nm cap, of which an unknown share reached the interface (Van Elshocht et al., Journal of Vacuum Science and Technology B 27, 209, 2009). No measured shift was compared for Na.", "limits": "There is no silicon channel, gate metal or fixed charge, and the layer was put at the interface by hand. The potentials have no explicit long-range electrostatics. PET-MAD's energies favour large dipoles more than r²SCAN's do, so it probably exaggerates differences between layers. The slab's free faces can set its gap. The melt's height is fixed by an assumed volume for each oxide, which the added thickness mostly repeats.", "note": "This is one small glass. Its step scatters from glass to glass by 0.6 to 1.2 V, depending on the layer, so only the mean of many is a prediction. A state's shares are as our DFT code divides it among the atoms, and another division would give other shares.", "caution": "Some of these results are doubtful; see the notes after them.", "zero_of_the_shifts": "The blank only adds HfO₂ to HfO₂, which should shift nothing, yet its vacuum step lies 0.26 ± 0.05 V from that of the stack with no layer, for an unknown cause. So the zero of these shifts is unsure by about that much, and those from the blank were mostly more negative than the measured ones.", "threshold_shift_of_all_cells_V": {"mean": -1.34, "standard_error": 0.082, "cells": 127, "mean_from_the_stack_with_no_layer": -1.087}, "r2SCAN": {"vacuum_step_hafnia_less_silica_eV": 1.014, "slab_gap_eV": 3.527, "highest_filled_state_shares": {"O": 0.96, "Si": 0.0, "Hf": 0.03, "Na": 0.0, "Dy": 0.0}, "lowest_empty_state_shares": {"O": 0.66, "Si": 0.17, "Hf": 0.01, "Na": 0.16, "Dy": 0.01}, "threshold_shift_V": -2.79, "largest_force_left_eV_per_angstrom": 0.892, "dopants": {"Dy": {"effective_coordination_number": 5.19, "oxygen_bond_angstrom": 2.256, "share_of_its_oxygens_on_Si": 0.89, "share_of_its_oxygens_on_Hf": 0.33}, "Na": {"effective_coordination_number": 3.45, "oxygen_bond_angstrom": 2.319, "share_of_its_oxygens_on_Si": 0.76, "share_of_its_oxygens_on_Hf": 0.43}}, "Si_O_Si_bridges": 39, "oxygens_on_one_Si": 18, "O_O_bonds": 0}, "structure_from_the_learned_potentials": {"cell_angstrom": [10.5, 10.5, 29.0], "elements": "O O Si O Si Si Si O O O O Si O O O O O O O Si O Si O Si O Si Si O O Si O Si O O O O O Si O O Si O Si Si O O Si O O O O Si Si O O O Si O Si O O O O O O O O Si O Si Si O O O O O Hf O O Hf Hf Hf O O Hf O O O O O Hf O O Hf Hf Hf Hf O O O O O Hf O Hf O O O Hf O O O O O O O Hf Hf Hf Hf Hf O Hf Hf O O O O O O Hf O O Hf O O O Hf O O Hf O O O Na Dy Na Na Na O O Na O O Dy O Na O", "tags": "10101110010010010110101010010010010000111011101000000100111001110110001011212111111121122221121212111121122121122222111111212111111121111221111111111111111111", "positions_angstrom": [[3.614, 1.296, 10.118], [4.858, 1.587, 7.759], [4.848, 6.68, 9.628], [4.294, 5.002, 6.838], [0.06, 5.015, 11.728], [2.765, 0.631, 11.39], [7.308, 9.934, 16.608], [9.667, 4.363, 6.242], [8.791, 8.791, 8.385], [1.616, 5.061, 11.254], [9.619, 6.216, 7.905], [8.195, 3.984, 6.863], [4.072, 5.473, 10.33], [8.882, 0.385, 5.291], [7.023, 5.058, 6.507], [10.066, 2.466, 10.131], [2.601, 3.229, 6.026], [1.207, 0.451, 10.868], [7.519, 3.063, 10.861], [2.325, 1.642, 6.127], [9.404, 8.76, 12.949], [7.65, 1.052, 6.137], [6.843, 6.353, 15.247], [9.894, 7.629, 8.642], [5.209, 8.562, 13.216], [5.708, 5.776, 7.094], [1.197, 8.036, 6.366], [7.818, 7.297, 11.691], [0.794, 8.129, 7.963], [0.125, 5.529, 6.812], [5.202, 7.836, 10.706], [8.999, 10.402, 8.391], [2.305, 1.253, 7.73], [0.73, 0.963, 15.96], [0.942, 1.291, 5.384], [7.701, 0.554, 7.689], [5.988, 5.991, 8.682], [3.509, 1.893, 8.637], [3.328, 9.564, 11.494], [7.728, 9.711, 15.01], [3.125, 5.428, 11.692], [0.524, 9.231, 5.513], [4.231, 8.282, 12.024], [2.015, 0.001, 15.7], [10.302, 6.425, 12.488], [8.339, 3.732, 8.46], [9.367, 3.829, 14.186], [3.242, 3.494, 8.646], [4.696, 9.592, 7.203], [5.389, 7.23, 6.433], [7.774, 2.646, 6.084], [4.857, 0.524, 6.502], [4.173, 8.086, 7.11], [9.548, 4.907, 10.47], [3.883, 7.493, 8.604], [3.593, 0.827, 5.518], [8.771, 3.515, 10.029], [3.311, 1.014, 15.375], [9.385, 7.599, 11.831], [1.544, 5.079, 7.472], [6.196, 0.616, 5.603], [9.57, 0.996, 12.401], [3.183, 7.013, 12.167], [10.108, 7.728, 10.27], [0.556, 6.672, 5.745], [9.17, 0.117, 9.971], [3.799, 4.258, 12.518], [10.387, 0.167, 5.871], [2.803, 8.039, 6.25], [2.924, 4.26, 7.241], [10.149, 1.065, 10.942], [10.269, 0.291, 7.481], [2.749, 2.794, 21.001], [8.707, 1.083, 20.932], [6.273, 4.58, 21.886], [10.128, 2.939, 17.921], [1.998, 6.326, 22.862], [3.216, 4.574, 19.1], [2.294, 2.847, 17.43], [9.225, 8.168, 18.923], [6.86, 6.455, 17.271], [3.724, 2.886, 14.051], [5.66, 2.498, 14.27], [8.689, 7.99, 20.897], [9.683, 1.077, 22.64], [5.002, 6.013, 17.399], [2.572, 9.914, 17.132], [6.271, 1.079, 21.893], [8.469, 2.827, 22.987], [3.327, 8.078, 22.824], [7.161, 6.332, 21.267], [0.686, 8.059, 19.678], [5.71, 10.233, 16.878], [1.998, 9.823, 22.866], [4.195, 8.073, 20.923], [7.161, 2.828, 21.268], [0.594, 2.971, 16.123], [8.467, 6.322, 22.983], [5.186, 6.339, 20.451], [7.924, 9.862, 19.392], [2.185, 6.089, 17.148], [8.196, 0.691, 17.078], [9.685, 4.578, 22.627], [1.394, 9.462, 14.658], [3.537, 4.589, 16.954], [3.323, 1.075, 22.813], [0.246, 2.819, 21.924], [7.624, 4.594, 17.127], [7.161, 9.829, 21.271], [8.67, 4.673, 20.866], [2.689, 6.294, 20.984], [8.466, 9.823, 22.993], [0.245, 6.325, 21.927], [0.245, 9.823, 21.935], [6.27, 8.079, 21.894], [0.958, 4.572, 23.7], [4.255, 4.593, 20.95], [4.293, 1.062, 20.987], [4.293, 1.128, 17.214], [6.369, 4.026, 15.442], [1.624, 2.906, 19.3], [5.218, 2.828, 20.429], [9.683, 8.078, 22.636], [9.028, 4.56, 18.812], [3.325, 4.579, 22.812], [3.127, 8.085, 19.126], [3.469, 1.011, 19.04], [2.688, 9.884, 20.977], [10.262, 9.759, 18.183], [7.688, 8.407, 17.235], [1.639, 6.339, 19.096], [5.208, 9.811, 20.433], [0.958, 1.078, 23.709], [9.137, 1.023, 18.86], [7.648, 6.355, 19.196], [9.984, 6.401, 18.114], [2.243, 3.682, 15.151], [1.997, 2.824, 22.86], [0.957, 8.072, 23.707], [5.062, 2.929, 16.959], [1.714, 9.765, 19.088], [0.583, 4.601, 19.577], [7.953, 2.799, 19.336], [0.72, 1.112, 19.518], [1.793, 8.537, 10.11], [7.179, 7.901, 13.811], [3.842, 7.968, 17.024], [0.631, 6.654, 15.597], [5.41, 3.561, 10.842], [10.144, 4.66, 15.335], [9.569, 2.313, 14.764], [7.173, 8.916, 10.281], [7.809, 4.112, 13.986], [10.234, 3.863, 12.789], [9.824, 0.029, 14.344], [2.989, 1.527, 12.661], [7.457, 2.087, 12.86], [4.544, 4.682, 15.114]]}, "structure_after_r2SCAN": {"cell_angstrom": [10.5, 10.5, 29.0], "elements": "O O Si O Si Si Si O O O O Si O O O O O O O Si O Si O Si O Si Si O O Si O Si O O O O O Si O O Si O Si Si O O Si O O O O Si Si O O O Si O Si O O O O O O O O Si O Si Si O O O O O Hf O O Hf Hf Hf O O Hf O O O O O Hf O O Hf Hf Hf Hf O O O O O Hf O Hf O O O Hf O O O O O O O Hf Hf Hf Hf Hf O Hf Hf O O O O O O Hf O O Hf O O O Hf O O Hf O O O Na Dy Na Na Na O O Na O O Dy O Na O", "tags": "10101110010010010110101010010010010000111011101000000100111001110110001011212111111121122221121212111121122121122222111111212111111121111221111111111111111111", "positions_angstrom": [[3.617, 1.226, 10.075], [4.858, 1.587, 7.759], [4.866, 6.692, 9.618], [4.294, 5.002, 6.838], [0.191, 4.97, 11.68], [2.816, 0.632, 11.387], [7.534, 9.97, 16.57], [9.667, 4.363, 6.242], [8.791, 8.791, 8.385], [1.75, 5.011, 11.238], [9.619, 6.216, 7.905], [8.195, 3.984, 6.863], [4.123, 5.476, 10.294], [8.882, 0.385, 5.291], [7.023, 5.058, 6.507], [10.115, 2.425, 10.075], [2.601, 3.229, 6.026], [1.25, 0.413, 10.879], [7.64, 3.142, 10.938], [2.325, 1.642, 6.127], [9.482, 8.722, 12.928], [7.65, 1.052, 6.137], [7.064, 6.336, 15.21], [9.894, 7.629, 8.642], [5.331, 8.526, 13.194], [5.708, 5.776, 7.094], [1.197, 8.036, 6.366], [7.874, 7.172, 11.77], [0.794, 8.129, 7.963], [0.125, 5.529, 6.812], [5.266, 7.85, 10.683], [8.999, 10.402, 8.391], [2.305, 1.253, 7.73], [0.982, 1.007, 15.833], [0.942, 1.291, 5.384], [7.701, 0.554, 7.689], [5.988, 5.991, 8.682], [3.509, 1.893, 8.637], [3.396, 9.574, 11.538], [7.888, 9.787, 14.949], [3.252, 5.412, 11.676], [0.524, 9.231, 5.513], [4.308, 8.289, 12.026], [2.252, 0.016, 15.594], [10.418, 6.375, 12.452], [8.339, 3.732, 8.46], [9.539, 3.797, 14.125], [3.242, 3.494, 8.646], [4.696, 9.592, 7.203], [5.389, 7.23, 6.433], [7.774, 2.646, 6.084], [4.857, 0.524, 6.502], [4.173, 8.086, 7.11], [9.695, 4.885, 10.405], [3.883, 7.493, 8.604], [3.593, 0.827, 5.518], [8.847, 3.514, 10.015], [3.558, 1.011, 15.262], [9.444, 7.526, 11.855], [1.544, 5.079, 7.472], [6.196, 0.616, 5.603], [9.636, 0.961, 12.39], [3.263, 7.016, 12.149], [10.096, 7.708, 10.268], [0.556, 6.672, 5.745], [9.198, 0.105, 9.968], [4.016, 4.325, 12.534], [10.387, 0.167, 5.871], [2.803, 8.039, 6.25], [2.924, 4.26, 7.241], [10.204, 1.045, 10.926], [10.269, 0.291, 7.481], [3.042, 2.813, 20.939], [8.98, 1.089, 20.867], [6.557, 4.594, 21.823], [10.392, 2.956, 17.855], [2.282, 6.34, 22.8], [3.49, 4.567, 19.028], [2.546, 2.822, 17.368], [9.5, 8.178, 18.86], [7.102, 6.469, 17.248], [3.94, 2.886, 13.998], [5.884, 2.541, 14.19], [8.964, 8.007, 20.829], [9.967, 1.091, 22.578], [5.253, 6.018, 17.349], [2.808, 9.965, 17.045], [6.555, 1.093, 21.831], [8.753, 2.841, 22.925], [3.612, 8.092, 22.762], [7.445, 6.346, 21.205], [0.946, 8.055, 19.62], [5.947, 10.288, 16.852], [2.282, 9.837, 22.804], [4.489, 8.092, 20.87], [7.446, 2.842, 21.206], [0.828, 2.988, 16.067], [8.751, 6.335, 22.92], [5.476, 6.353, 20.381], [8.201, 9.873, 19.308], [2.43, 6.095, 17.098], [8.493, 0.686, 16.998], [9.969, 4.592, 22.565], [1.586, 9.475, 14.576], [3.772, 4.597, 16.905], [3.608, 1.089, 22.751], [0.53, 2.833, 21.862], [7.863, 4.604, 17.079], [7.445, 9.843, 21.208], [8.947, 4.686, 20.798], [2.991, 6.305, 20.92], [8.751, 9.837, 22.931], [0.53, 6.339, 21.864], [0.529, 9.837, 21.873], [6.555, 8.093, 21.832], [1.242, 4.586, 23.638], [4.551, 4.605, 20.901], [4.583, 1.076, 20.938], [4.485, 1.137, 17.156], [6.584, 4.021, 15.464], [1.905, 2.919, 19.261], [5.51, 2.841, 20.369], [9.967, 8.092, 22.574], [9.302, 4.576, 18.755], [3.61, 4.593, 22.75], [3.398, 8.099, 19.048], [3.73, 1.021, 18.992], [2.977, 9.884, 20.914], [10.549, 9.765, 18.112], [7.912, 8.428, 17.13], [1.943, 6.36, 19.067], [5.497, 9.825, 20.369], [1.242, 1.092, 23.647], [9.417, 1.041, 18.808], [7.927, 6.378, 19.135], [10.211, 6.422, 17.988], [2.491, 3.701, 15.116], [2.281, 2.838, 22.798], [1.241, 8.086, 23.645], [5.298, 2.921, 16.887], [1.984, 9.773, 19.04], [0.853, 4.627, 19.504], [8.233, 2.807, 19.265], [0.992, 1.125, 19.463], [1.762, 8.487, 10.324], [7.313, 7.948, 13.862], [4.06, 7.968, 16.931], [0.709, 6.668, 15.725], [6.287, 4.327, 11.89], [10.361, 4.64, 15.236], [9.709, 2.302, 14.74], [7.272, 8.9, 10.388], [7.991, 4.135, 13.903], [10.38, 3.785, 12.712], [9.989, 0.048, 14.348], [3.052, 1.585, 12.614], [7.582, 1.954, 12.844], [4.798, 4.706, 15.072]]}, "notes_on_the_results": {"known_limit": "Where our DFT code holds a lanthanide's 4f shell in the core, it uses pslibrary's PAW files with an added f projector. That projector was set by agreement with VASP, so a repeat in VASP isn't wholly independent. "}, "run_times": ["melt and quench of 2 cells with the learned potential PET-MAD, 64 runs (158 atoms): 2,603 to 5,170 s each on 4 vCPUs (AMD EPYC, Intel Xeon).", "r²SCAN relaxation in our DFT code, 127 runs (158 atoms): 119 to 779 s each on 16 vCPUs (AMD EPYC, Intel Xeon).", "HSE06 single point in our DFT code, 4 runs (158 atoms): 431 to 1,361 s each on 16 vCPUs (AMD EPYC, Intel Xeon)."]}